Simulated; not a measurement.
{"formula": "Hf3TiIn4", "space_group": "Pmna", "property": "relaxed structure and formation energy", "method": {"name": "r²SCAN", "program": "dft", "known_error": "On alloys and other crystals with few anions or none in our tests, it missed measured formation enthalpies by 0.05 eV per atom and volumes by 1.5% on average. Its competing phases and elements may have used any of our builds. Put on one zero, their energies agreed within 0.13 meV per atom in nine of ten, but about one magnetic run in fifty ended in another state."}, "notes": ["A learned potential took the relaxation's first steps, and DFT finished it. No distortion of lower symmetry was looked for, except any that an order of spins or orbitals brings, so the crystal may be unstable against one.", "The values with spin–orbit coupling rest on a further run, with no atom moved and the spins started along c. All the others leave it out.", "The hull is built from a list of measured and predicted phases of these elements, in the same method. Most of those were relaxed by a learned potential and then loosely by DFT, which in a few left the potential's cell as it was.", "In our tests the cohesive energies of 22 transition metals missed by 0.4 eV per atom on average, and a compound carries its elements' errors in proportion.", "The states at the Fermi level are averaged over about 0.1 eV.", "A label such as Hf1 counts that element's sites, in the structure's order.", "The formation energy is relative to hcp Hf, ω-Ti (lower in r²SCAN than its usual form) and tetragonal In.", "Our list of phases has no other structure of this formula, so none was compared.", "r²SCAN can give a metal moments that are too large, or that the real one lacks, and can choose the wrong order."], "caution": "Some of these results are doubtful; see the notes after them.", "values": {"formation_energy_eV_per_atom": -0.176, "energy_above_hull_meV_per_atom": 83, "cohesive_energy_eV_per_atom": 4.35, "band_gap_eV": 0.0, "states_at_fermi_level_per_eV_per_atom": 0.7, "unenhanced_sommerfeld_coefficient_mJ_per_K2_per_mol_of_atoms": 1.64, "density_g_per_cm3": 10.17, "volume_Å3_per_atom": 21.28, "magnetic_order": "antiferromagnetic", "kind_of_order_is_decided_in_this_method": true, "net_moment_μB_per_formula_unit": 0.0, "formation_energy_with_spin_orbit_eV_per_atom": -0.179, "band_gap_with_spin_orbit_eV": 0.0, "states_at_fermi_level_with_spin_orbit_per_eV_per_atom": 0.7, "dimensions_of_bonding": 3, "is_polar": false, "nearest_neighbours_Å": {"Hf–In": 3.1, "Hf–Ti": 3.1, "In–In": 3.1}, "neighbours": {"Hf1": "6 In (4 at 3.11 and 2 at 3.12 Å), 4 Hf at 3.11 Å and 2 Ti at 3.12 Å [cuboctahedron]", "Hf2": "8 In at 3.10 to 3.14 Å, 2 Ti at 3.10 Å and 2 Hf at 3.11 Å [cuboctahedron]", "Ti": "6 Hf (4 at 3.10 and 2 at 3.12 Å) and 6 In (4 at 3.10 and 2 at 3.12 Å) [cuboctahedron]", "In1": "6 In (4 at 3.11 and 2 at 3.12 Å) and 6 Hf (4 at 3.11 and 2 at 3.12 Å) [cuboctahedron]", "In2": "4 Hf at 3.10 Å, 6 In (4 at 3.10 and 2 at 3.12 Å) and 2 Ti at 3.12 Å [cuboctahedron]", "In3": "6 Hf at 3.10 to 3.14 Å, 2 Ti at 3.10 Å and 4 In (2 at 3.10 and 2 at 3.11 Å) [cuboctahedron]"}, "lowest_mixture_of_other_formulas": [{"formula": "HfIn", "space_group": "P4/mmm", "share_of_atoms": 0.75, "formation_energy_eV_per_atom": -0.257, "structure_is_by_analogy": true}, {"formula": "TiIn", "space_group": "P4/mmm", "share_of_atoms": 0.25, "formation_energy_eV_per_atom": -0.263, "structure_is_from": "the Materials Project"}], "energy_above_that_mixture_meV_per_atom": 83}, "structure": {"cell": {"a": 8.763, "b": 6.234, "c": 6.233}, "sites": [["Hf", "2a", 0, 0, 0], ["Hf", "4g", 0.25, 0.2521, 0.25], ["Ti", "2d", 0, 0.5, 0], ["In", "2b", 0.5, 0, 0], ["In", "2c", 0.5, 0.5, 0], ["In", "4g", 0.25, 0.7488, 0.25]], "relaxed_in": "r²SCAN", "before_relaxation": {"source": "a calculated one from the Alexandria database", "space_group": "Pmna", "cell": {"a": 8.71, "b": 6.294, "c": 6.264}, "sites": [["Hf", "2a", 0, 0, 0], ["Hf", "4g", 0.25, 0.2515, 0.25], ["Ti", "2d", 0, 0.5, 0], ["In", "2b", 0.5, 0, 0], ["In", "2c", 0.5, 0.5, 0], ["In", "4g", 0.25, 0.7461, 0.25]]}}, "notes_on_the_results": {"notes": ["Against the structure on which the magnetic orders were first compared, the lowest one's relaxation strains the crystal by up to 1.4%."]}, "run_times": {"relaxation_and_ground_state": ["The learned potential PET-MAD, first guess at the structure, which DFT may not use (16 atoms): 12 s on 4 vCPUs (Intel Xeon).", "r²SCAN single point (16 atoms, 36 k-points, spin-polarised): 2.2 min on 4 vCPUs (Intel Xeon).", "r²SCAN single point, 2 runs (spin-polarised, light settings): 54 s (16 atoms, 96 k-points) and 62 s (32 atoms, 48 k-points) on 16 vCPUs (Intel Xeon).", "r²SCAN relaxation, 2 runs (spin-polarised, 5 steps): 37 s (16 atoms, 120 k-points) and 1.7 min (32 atoms, 60 k-points) on 16 vCPUs (Intel Xeon).", "r²SCAN single point (16 atoms, 96 k-points, light settings): 19 s on 4 vCPUs (Intel Xeon).", "r²SCAN single point, 11 runs (spin-polarised): from 20 s (16 atoms, 96 k-points, light settings) to 1.8 min (32 atoms, 140 k-points) on 16 vCPUs (Intel Xeon), summing to 11 min.", "r²SCAN single point with band energies (32 atoms, 140 k-points, bands at 87 k-points, spin-polarised): 3.2 min on 16 vCPUs (Intel Xeon).", "r²SCAN single point with density of states (32 atoms, 32 k-points, 256-point k-mesh for the density of states, spin-polarised): 1.7 min on 16 vCPUs (Intel Xeon).", "r²SCAN+SOC single point with density of states (32 atoms, 32 k-points, 256-point k-mesh for the density of states): 5.3 min on 16 vCPUs (Intel Xeon).", "Together these used 6.9 vCPU-hours."]}}